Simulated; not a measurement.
{"formula": "Nb2SiTe4", "space_group": "P2/m", "property": "Bader charges", "method": {"name": "r²SCAN+rVV10, with Bader's analysis of the density", "program": "our DFT code", "known_error": "In our tests on over 100 crystals, our DFT code's and VASP's mean charges of an element differed by 0.01 e in the median, and by about 0.3 e at most, in perchlorates, where our DFT code's match a calculation with all the electrons."}, "notes": ["Sites are numbered by element in the order of the structure's list, and are given only where an element's atoms differ by 0.05 e or more.", "A Bader charge is not an oxidation state: in a salt it's usually smaller, and in an alloy it also counts how the atoms share the space.", "Our own script averages the atoms' charges, and gives any maximum of the density on a bond between two like atoms of a non-metal or metalloid to those atoms.", "Electrons between the atoms, as in an electride, count as an atom's unless the density has a maximum there.", "The values leave out spin–orbit coupling."], "caution": "The crystal's structure or ground state is in some doubt; see the notes after the results.", "values": {"mean_charges_e": {"Nb": 1.11, "Si": -0.14, "Te": -0.52}, "charges_of_unlike_sites_e": {"Te1": -0.44, "Te2": -0.6}, "mean_basin_volumes_Å3": {"Nb": 14.7, "Si": 15.6, "Te": 34.0}}, "structure": {"cell": {"a": 6.962, "b": 3.544, "c": 7.65, "beta": 106.48}, "sites": [["Nb", "2m", 0.2966, 0, 0.9999], ["Si", "1b", 0, 0.5, 0], ["Te", "2m", 0.088, 0, 0.2816], ["Te", "2n", 0.4245, 0.5, 0.7569]], "relaxed_in": "r²SCAN+rVV10", "starting_structure": "a calculated one from the Alexandria database"}, "ground_state": {"method": "r²SCAN+rVV10", "program": "our DFT code", "energy_above_hull_meV_per_atom": 48, "magnetic_order": "none"}, "notes_on_the_results": {"notes": ["The remaining notes are on the crystal's structure and ground state.", "The crystal's relaxation began in space group P-1 with 7 atoms in the primitive cell, and ended within 0.03 Å of the higher symmetry of space group P2/m.", "The crystal lies 48 meV per atom above another structure of this formula, one from the Materials Project in space group P2_1/c."]}, "run_times": {"this_property": ["Our DFT code, r²SCAN+rVV10 single point with Bader charges (7 atoms, 490 k-points): 30 s on 16 vCPUs (Intel Xeon)."]}}